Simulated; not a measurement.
{"formula": "C4H8N2NiO6", "space_group": "P2_1/c", "property": "relaxed structure and formation energy", "method": {"name": "r²SCAN+U+rVV10 (U = 2.4 eV on Ni)", "program": "dft", "known_error": "On molecular and organic crystals with hydrogen in our tests, none with a Hubbard U, it put 14 formation energies 0.1 eV per atom below their measured enthalpies, and made volumes 5% too small, on average. Its competing phases and elements may have used any of our builds. Put on one zero, their energies agreed within 0.13 meV per atom in nine of ten, but about one magnetic run in fifty ended in another state."}, "notes": ["The hull is built from a list of measured and predicted phases of these elements, in the same method. Most of those were relaxed by a learned potential and then loosely by DFT, which in a few left the potential's cell as it was.", "The energies of the metals with a U, and of O₂, F₂ and Cl₂, each have a shift that is fitted to measured formation enthalpies.", "The formation energy leaves out zero-point energy, which matters with so much hydrogen, and in our tests those of compounds rich in N–H bonds lay 0.06 to 0.19 eV per atom below their measured enthalpies.", "An organic compound can lie far above the hull and still keep, since its bonds change only over high barriers.", "The groups are judged by their atoms' distances, and leave out bonds to metals.", "A label such as H1 counts that element's sites, in the structure's order.", "The formation energy is relative to N₂ molecules, H₂ molecules, Ni's fitted energy, graphite and O₂'s fitted energy.", "Our list of phases has no other structure of this formula, so none was compared.", "In our tests on oxides of divalent Mn or Ni, the gap in r²SCAN with a U was mostly too narrow, by up to 1.8 eV.", "r²SCAN+U+rVV10 can choose the wrong magnetic order, or give one to a crystal that really has none."], "values": {"formation_energy_eV_per_atom": -0.778, "energy_above_hull_meV_per_atom": 123, "band_gap_eV": 4.39, "gap_is_direct": false, "least_direct_gap_eV": 4.44, "density_g_per_cm3": 1.87, "volume_Å3_per_atom": 10.09, "magnetic_order": "antiferromagnetic", "kind_of_order_is_decided_in_this_method": true, "net_moment_μB_per_formula_unit": 0.0, "covalent_groups_of_non_metals_per_formula_unit": {"CH3NO": 2, "CHO2": 2}, "dimensions_of_bonding": 2, "is_polar": false, "nearest_neighbours_Å": {"N–H": 1.02, "H–C": 1.1, "C–O": 1.25, "Ni–O": 2.04}, "neighbours": {"N": "2 H at 1.02 and 1.03 Å (121° apart) and 1 C at 1.31 Å", "H1 and H4": "1 C at 1.10 Å", "H2 and H3": "1 N at 1.02 to 1.03 Å, facing 1 O at 1.81 to 1.94 Å (N–H···O 169 to 170°)", "Ni": "6 O (2 at 2.04, 2 at 2.05 and 2 at 2.06 Å) [NiO₆ octahedron, angles 86 to 94°]", "C1": "1 H at 1.10 Å and 2 O at 1.25 and 1.26 Å (O–C–O 124°)", "C2": "1 H at 1.10 Å, 1 O at 1.25 Å and 1 N at 1.31 Å (O–C–N 123°)", "O1, O2 and O3": "1 C at 1.25 to 1.26 Å and 1 Ni at 2.04 to 2.06 Å (C–O–Ni 119 to 128°)"}, "lowest_mixture_of_other_formulas": [{"formula": "(NH4)2CO3·H2O", "space_group": "Pnma", "share_of_atoms": 0.405, "formation_energy_eV_per_atom": -0.868, "structure_is_from": "OQMD"}, {"formula": "NH4CH2O2N", "space_group": "Ibam", "share_of_atoms": 0.262, "formation_energy_eV_per_atom": -0.74, "structure_is_from": "the Materials Project"}, {"formula": "NiCO3", "space_group": "R-3c", "share_of_atoms": 0.238, "formation_energy_eV_per_atom": -1.495, "structure_is_from": "the Materials Project"}, {"formula": "C", "share_of_atoms": 0.095}], "energy_above_that_mixture_meV_per_atom": 123}, "measured": ["Measured at 233 K: a = 7.362 Å, b = 8.088 Å, c = 8.295 Å and β = 116.82° (Samarasekere et al., Inorganic Chemistry, 2013; COD 4337489). The relaxed volume is 3.8% smaller. In the measured cell, the relaxed fractional coordinates put every atom but H within 0.07 Å of its measured place, and every H within 0.25 Å. A measured place of H is often rough, above all where it was found with X-rays, which hardly see H and put it too near the atom that it is bonded to.", "Measured: volume 10.49 Å³/atom (233 K, diffraction)."], "structure": {"cell": {"a": 7.279, "b": 7.936, "c": 8.267, "beta": 117.42}, "sites": [["N", "4e", 0.3561, 0.0882, 0.7525], ["H", "4e", 0.1018, 0.725, 0.8293], ["H", "4e", 0.2428, 0.1355, 0.6322], ["H", "4e", 0.3222, 0.0521, 0.8542], ["H", "4e", 0.418, 0.6235, 0.8269], ["Ni", "2a", 0, 0, 0], ["C", "4e", 0.0042, 0.2, 0.289], ["C", "4e", 0.4494, 0.584, 0.7148], ["O", "4e", 0.0471, 0.2449, 0.9456], ["O", "4e", 0.0776, 0.0666, 0.2614], ["O", "4e", 0.3054, 0.5373, 0.5659]], "relaxed_in": "r²SCAN+U+rVV10 (U = 2.4 eV on Ni)", "before_relaxation": {"source": "a measured one from the Crystallography Open Database", "space_group": "P2_1/c", "cell": {"a": 7.362, "b": 8.088, "c": 8.295, "beta": 116.82}, "sites": [["N", "4e", 0.3647, 0.0885, 0.751], ["H", "4e", 0.097, 0.734, 0.821], ["H", "4e", 0.2738, 0.1189, 0.6462], ["H", "4e", 0.3297, 0.061, 0.8332], ["H", "4e", 0.426, 0.606, 0.832], ["Ni", "2a", 0, 0, 0], ["C", "4e", 0.0067, 0.2032, 0.2892], ["C", "4e", 0.4448, 0.5841, 0.7147], ["O", "4e", 0.0524, 0.2394, 0.9442], ["O", "4e", 0.0742, 0.0696, 0.2599], ["O", "4e", 0.3036, 0.5417, 0.567]]}}, "notes_on_the_results": {"notes": ["DFT reaches this structure both by itself and after a learned potential has taken the relaxation's first steps. No distortion of lower symmetry was looked for, except any that an order of spins or orbitals brings, so the crystal may be unstable against one.", "The strongest bonds, judged by their lengths, form layers, and the shortest contact between those is H–O at 1.81 Å. Between atoms other than H it is N–O at 2.83 Å.", "The relaxed crystal is itself among the listed phases, and the Materials Project or the COD lists a sample in its space group.", "Occupations of the d shells' natural orbitals, out of 1 for each spin, with U = 2.4 eV on Ni: Ni, majority 1.00 × 4, 0.99 and minority 1.00, 0.99 × 2, 0.14, 0.13.", "The band gap is indirect, from the zone-boundary point k = (0, 0.5, 0) to the zone-boundary point k = (0.5, 0, 0). The least direct gap lies at the zone-boundary point k = (0.5, 0, 0). Here k is in the reciprocal axes of the conventional cell."]}, "run_times": {"relaxation_and_ground_state": ["The learned potential PET-OMat, first guess at the structure, which DFT may not use (42 atoms): 16 s on 4 vCPUs (AMD EPYC).", "r²SCAN+U+rVV10 single point, 10 runs (spin-polarised): from 7 s (42 atoms, 24 k-points, light settings) to 18 s (84 atoms, 12 k-points, light settings) on 16 vCPUs (AMD EPYC), summing to 1.9 min.", "r²SCAN+U+rVV10 single point (42 atoms, 16 k-points, light settings): 11 s on 4 vCPUs (AMD EPYC).", "r²SCAN+U+rVV10 relaxation, 4 runs (42 atoms, spin-polarised): from 25 s (16 k-points, 10 steps) to 50 s (96 k-points, 2 steps) on 16 vCPUs (AMD EPYC), summing to 2.3 min.", "r²SCAN+U+rVV10 single point with band energies, 2 runs (42 atoms, 96 k-points, spin-polarised): 33 s (bands at 52 k-points) and 67 s (bands at 106 k-points) on 16 vCPUs (AMD EPYC).", "Together these used 95 vCPU-minutes."]}}